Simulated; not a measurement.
{"material": "amorphous Ga₀.₉Y₀.₁O₁.₅ on monolayer WSe₂", "family": "amorphous insulators on monolayer channels", "design": {"channel": "WSe2", "host": "Ga", "guest": "Y", "share": 0.1, "nitrogen": 0}, "what": "one periodic stack of amorphous Ga₀.₉Y₀.₁O₁.₅ and monolayer WSe₂, with two interfaces", "formula": "Ga52W12Y6H8O91Se24", "method": "A stack is periodic, with one perfect trigonal prismatic sheet of 12 formula units between the two faces of a film of the insulator. The film was melted and quenched alone by the learned potential PET-MAD, with every mass set to 25 u, and four hydrogens on each face, which extra anions balance (two H₂O in an oxide). Restraints kept it within 21 Å, the anions apart, and each hydrogen on an anion near its face. That potential, with D3's dispersion, laid the sheet on the film and set the stack's height. Then r²SCAN+rVV10 relaxed its atoms for up to about eight steps at Γ, and r²SCAN at one other k-point lined up the sheet and the film's middle by the potentials at their atoms. The insulator's edges are medians over 6 cells of the glass alone, which PET-MAD quenched and r²SCAN relaxed. They are from PBE0 with 1/ε∞ of exact exchange, in one snapshot of PET-MAD's zero-point and 300 K vibrations. The sheet is cut from the 2H crystal, as r²SCAN+rVV10 relaxes that. Its edges are the free sheet's in HSE06, each moved as spin–orbit coupling moves r²SCAN's. The code is our DFT code, but for the crystal, the spin–orbit shifts and the glass's ε∞, which are VASP's.", "check_against_measurements": {"summary": "This method failed its check, against 20 barriers for holes by photoemission on MoS₂ and WS₂ of one or more layers. A change of insulator was 1.31 eV off (root mean square), where 0.5 was allowed and predicting no change gives 1.28. The values were 1.0 eV off, and the worst, one each of TiO₂ and ZnO, 2.5 eV. Three changes of channel on silica were 0.95 eV off, against 0.57. Six conduction edges by internal photoemission were from 0.4 eV too low to 1.4 eV too high. These figures are from before hydrogen was tethered to the anions in the melt. The channel's gap, which the barrier for electrons subtracts, is unchecked, as are the density, the permittivity and the bonds.", "properties": {}}, "caveats": ["The barriers rest on the dipoles of the film's faces, which the potential and the assumed amount of hydrogen set, and the standard errors leave that out. The potential feels no long-range field, and nothing keeps a film unpolarised. So a stack's barriers are for the film's middle, between faces whose own can differ by 2 eV. An insulator that is grown on a sheet may meet it quite differently, and its screening of the sheet's gap isn't included.", "A stack has a gap if r²SCAN gives it over 0.3 eV at its one k-point. The others are averaged in, and the mean is unsound if they are the majority.", "By our own rule, a cell is partly crystallised if its cations' strongest Bragg peak is over half a perfect crystal's. Glassy ones have 0.15 to 0.4 of it, and some lie between.", "The hybrid's gaps of these glasses can miss those of real films by about 2 eV either way. Silica's is 9.9 eV against a measured 8.9 (Afanas'ev and Stesmans, 2000).", "The quick quench leaves defects in some films, such as molecules of water, or silicon with under four anions."], "this_stack": {"electron_barrier_ev": 0.013, "hole_barrier_ev": 3.093, "r2scan_gap_at_one_k_point_ev": 1.93}, "mean_of_all_stacks": {"electron_barrier_ev": -0.143, "hole_barrier_ev": 3.255, "percent_with_a_gap": 100.0}, "partly_crystallised": false, "strongest_bragg_peak_of_the_cations": 0.212, "closest_pair_across_without_hydrogen": {"atoms": "Se–O", "angstrom": 3.07}, "hydrogens_on_no_anion": 0, "quench_ps": 15.0, "structure_from_learned_potential": {"lattice_angstrom": [[11.424, 0.0, 0.0], [-5.712, 9.894, 0.0], [0.0, 0.0, 26.13]], "sites_fractional": [["W", 0.1483, 0.6541, 0.0524], ["Se", 0.8153, 0.3208, 0.9886], ["Se", 0.8144, 0.3197, 0.1162], ["W", 0.3146, 0.9868, 0.0514], ["Se", 0.9816, 0.6533, 0.9885], ["Se", 0.9821, 0.6549, 0.1159], ["W", 0.1475, 0.1528, 0.0514], ["Se", 0.8148, 0.8205, 0.9881], ["Se", 0.8158, 0.8212, 0.1157], ["W", 0.3153, 0.4889, 0.0521], ["Se", 0.981, 0.1537, 0.9881], ["Se", 0.9819, 0.1535, 0.1155], ["W", 0.483, 0.8209, 0.0524], ["Se", 0.1473, 0.4871, 0.9891], ["Se", 0.1481, 0.4874, 0.1159], ["W", 0.4815, 0.32, 0.0521], ["Se", 0.1482, 0.9864, 0.9877], ["Se", 0.1478, 0.9863, 0.1148], ["W", 0.6485, 0.6551, 0.0525], ["Se", 0.3154, 0.321, 0.9883], ["Se", 0.3142, 0.321, 0.1145], ["W", 0.8146, 0.987, 0.0519], ["Se", 0.4825, 0.6546, 0.9884], ["Se", 0.4817, 0.6541, 0.1162], ["W", 0.6488, 0.1539, 0.0521], ["Se", 0.3168, 0.8203, 0.9891], ["Se", 0.3154, 0.8213, 0.1157], ["W", 0.8161, 0.487, 0.0527], ["Se", 0.4822, 0.1544, 0.9882], ["Se", 0.4801, 0.1523, 0.1148], ["W", 0.9814, 0.8203, 0.0515], ["Se", 0.6493, 0.4876, 0.9901], ["Se", 0.648, 0.4867, 0.1159], ["W", 0.9809, 0.3201, 0.0524], ["Se", 0.6485, 0.9873, 0.9883], ["Se", 0.649, 0.988, 0.116], ["O", 0.286, 0.0716, 0.7278], ["Y", 0.8733, 0.8837, 0.5289], ["O", 0.9451, 0.2676, 0.4542], ["Ga", 0.0566, 0.8136, 0.3255], ["O", 0.2557, 0.2345, 0.4528], ["O", 0.8095, 0.8484, 0.7911], ["O", 0.4069, 0.1347, 0.6311], ["O", 0.7037, 0.0408, 0.3996], ["O", 0.5426, 0.065, 0.3257], ["O", 0.2449, 0.467, 0.6101], ["Ga", 0.0311, 0.5053, 0.8003], ["Ga", 0.3601, 0.1528, 0.4615], ["O", 0.7205, 0.9446, 0.5408], ["Y", 0.1789, 0.834, 0.721], ["Ga", 0.8711, 0.7888, 0.7376], ["O", 0.8387, 0.4412, 0.455], ["Y", 0.7321, 0.1166, 0.5807], ["Ga", 0.0138, 0.0269, 0.6414], ["Ga", 0.5116, 0.4007, 0.8208], ["O", 0.4738, 0.3578, 0.3894], ["O", 0.9411, 0.5942, 0.5784], ["Ga", 0.7733, 0.0572, 0.6941], ["O", 0.0146, 0.3348, 0.8208], ["O", 0.3429, 0.9351, 0.2437], ["Y", 0.0454, 0.4884, 0.4024], ["O", 0.1868, 0.1973, 0.6492], ["Ga", 0.7655, 0.4534, 0.5958], ["O", 0.6464, 0.8842, 0.7175], ["Ga", 0.95, 0.0396, 0.3072], ["O", 0.6536, 0.6899, 0.5279], ["Ga", 0.0455, 0.7721, 0.8411], ["O", 0.8787, 0.4206, 0.7599], ["O", 0.953, 0.5718, 0.8475], ["Ga", 0.0644, 0.2374, 0.7711], ["O", 0.7722, 0.9702, 0.2998], ["O", 0.6408, 0.0872, 0.7906], ["Ga", 0.8247, 0.1994, 0.8147], ["Ga", 0.5847, 0.063, 0.4436], ["O", 0.4973, 0.9733, 0.5807], ["O", 0.4361, 0.7808, 0.821], ["Ga", 0.3391, 0.206, 0.6808], ["O", 0.5546, 0.3734, 0.4903], ["Ga", 0.1254, 0.3518, 0.3151], ["O", 0.6482, 0.5225, 0.5958], ["O", 0.2234, 0.508, 0.8719], ["O", 0.5963, 0.2298, 0.2203], ["O", 0.6583, 0.476, 0.8682], ["Ga", 0.4775, 0.024, 0.6473], ["Ga", 0.6416, 0.4631, 0.7054], ["Ga", 0.3659, 0.4162, 0.4296], ["O", 0.042, 0.4465, 0.6553], ["O", 0.184, 0.758, 0.8831], ["O", 0.0882, 0.7822, 0.2509], ["Ga", 0.3795, 0.8816, 0.5293], ["Ga", 0.9095, 0.6981, 0.4272], ["O", 0.0072, 0.1045, 0.3745], ["O", 0.7219, 0.6539, 0.6985], ["O", 0.8676, 0.7982, 0.6088], ["O", 0.0047, 0.8869, 0.8748], ["O", 0.7365, 0.585, 0.4065], ["O", 0.7397, 0.2876, 0.8507], ["Ga", 0.4819, 0.2388, 0.5694], ["O", 0.6553, 0.2824, 0.5735], ["Ga", 0.0983, 0.246, 0.4774], ["O", 0.2402, 0.917, 0.809], ["Ga", 0.0708, 0.0133, 0.4182], ["Ga", 0.2239, 0.1722, 0.2841], ["O", 0.6271, 0.5279, 0.296], ["O", 0.2784, 0.6751, 0.4224], ["O", 0.4618, 0.3757, 0.6975], ["O", 0.0682, 0.2002, 0.2719], ["Ga", 0.6602, 0.4063, 0.432], ["O", 0.0686, 0.6848, 0.4385], ["O", 0.3575, 0.095, 0.5292], ["O", 0.6963, 0.3564, 0.3613], ["O", 0.9418, 0.6279, 0.3375], ["O", 0.9261, 0.7396, 0.4961], ["O", 0.0726, 0.0196, 0.5729], ["O", 0.3893, 0.869, 0.6847], ["Ga", 0.3498, 0.6477, 0.3621], ["O", 0.6559, 0.4506, 0.7755], ["Ga", 0.3772, 0.9087, 0.3091], ["O", 0.9939, 0.0519, 0.4724], ["O", 0.0799, 0.9855, 0.2979], ["Ga", 0.0393, 0.6646, 0.5147], ["Ga", 0.6922, 0.682, 0.6298], ["O", 0.1107, 0.1184, 0.8038], ["Ga", 0.5213, 0.2164, 0.3531], ["O", 0.4345, 0.2111, 0.8235], ["Ga", 0.9423, 0.9744, 0.8357], ["O", 0.1218, 0.5483, 0.5186], ["Ga", 0.89, 0.1639, 0.3958], ["Ga", 0.2433, 0.8354, 0.4231], ["Ga", 0.5703, 0.7807, 0.5512], ["O", 0.4052, 0.5132, 0.4906], ["O", 0.993, 0.7579, 0.7733], ["O", 0.6613, 0.108, 0.6615], ["O", 0.8946, 0.3313, 0.5622], ["O", 0.974, 0.8482, 0.385], ["Ga", 0.288, 0.5842, 0.4846], ["O", 0.1675, 0.8772, 0.63], ["Ga", 0.4743, 0.4596, 0.3323], ["O", 0.4423, 0.5636, 0.3792], ["O", 0.3821, 0.1617, 0.3064], ["Ga", 0.9264, 0.4813, 0.6937], ["O", 0.5129, 0.1725, 0.4238], ["O", 0.8347, 0.0533, 0.8492], ["Ga", 0.7574, 0.5344, 0.3371], ["O", 0.4716, 0.0119, 0.8827], ["O", 0.415, 0.9225, 0.4592], ["Ga", 0.0766, 0.4305, 0.5777], ["O", 0.3735, 0.6177, 0.704], ["O", 0.6844, 0.1471, 0.4981], ["O", 0.2873, 0.1559, 0.2178], ["Y", 0.3302, 0.5768, 0.7858], ["Ga", 0.7814, 0.4548, 0.8221], ["O", 0.9995, 0.9241, 0.6972], ["Y", 0.6506, 0.9036, 0.8015], ["O", 0.7567, 0.4243, 0.6667], ["O", 0.9621, 0.3063, 0.3497], ["O", 0.1976, 0.8308, 0.5302], ["Ga", 0.4914, 0.783, 0.6788], ["Ga", 0.2374, 0.3052, 0.5905], ["Ga", 0.2054, 0.9751, 0.5704], ["Ga", 0.9896, 0.7401, 0.6249], ["O", 0.4042, 0.3463, 0.57], ["Ga", 0.5608, 0.1488, 0.8384], ["O", 0.1873, 0.5317, 0.3308], ["Ga", 0.4257, 0.12, 0.2406], ["Ga", 0.6372, 0.9681, 0.3344], ["O", 0.8853, 0.147, 0.7493], ["O", 0.9985, 0.6633, 0.6845], ["O", 0.1743, 0.6351, 0.7676], ["O", 0.1068, 0.2881, 0.5453], ["Ga", 0.2116, 0.4767, 0.6784], ["O", 0.2272, 0.8403, 0.3502], ["Ga", 0.5413, 0.5033, 0.5305], ["O", 0.192, 0.4173, 0.437], ["O", 0.1928, 0.3798, 0.7373], ["O", 0.2222, 0.9937, 0.4308], ["O", 0.2945, 0.3507, 0.3103], ["O", 0.8783, 0.0725, 0.6376], ["O", 0.5703, 0.7453, 0.6224], ["Ga", 0.8369, 0.3121, 0.4952], ["O", 0.3995, 0.7304, 0.5292], ["Ga", 0.3479, 0.8648, 0.8484], ["Ga", 0.2621, 0.0888, 0.796], ["O", 0.4069, 0.4696, 0.8277], ["O", 0.4627, 0.8102, 0.3286], ["H", 0.1899, 0.8459, 0.2434], ["H", 0.6571, 0.227, 0.2452], ["H", 0.0433, 0.8191, 0.2308], ["H", 0.306, 0.2258, 0.1927], ["H", 0.1396, 0.4212, 0.8662], ["H", 0.6526, 0.4546, 0.9042], ["H", 0.1608, 0.6675, 0.8932], ["H", 0.2943, 0.4833, 0.875]]}, "structure_after_r2scan": {"lattice_angstrom": [[11.424, 0.0, 0.0], [-5.712, 9.894, 0.0], [0.0, 0.0, 26.13]], "sites_fractional": [["W", 0.1273, 0.7111, 0.0498], ["Se", 0.7936, 0.3771, 0.9854], ["Se", 0.7931, 0.3764, 0.1136], ["W", 0.2929, 0.0435, 0.0487], ["Se", 0.9604, 0.7092, 0.9853], ["Se", 0.9599, 0.7108, 0.1132], ["W", 0.126, 0.2096, 0.0491], ["Se", 0.7923, 0.8763, 0.9849], ["Se", 0.7937, 0.8767, 0.1131], ["W", 0.2937, 0.5434, 0.05], ["Se", 0.9597, 0.2102, 0.9851], ["Se", 0.96, 0.2097, 0.1134], ["W", 0.4602, 0.8771, 0.0498], ["Se", 0.1267, 0.5436, 0.9866], ["Se", 0.1264, 0.5434, 0.1137], ["W", 0.4607, 0.3774, 0.0495], ["Se", 0.1259, 0.0433, 0.9847], ["Se", 0.1245, 0.0414, 0.1122], ["W", 0.6263, 0.7103, 0.0496], ["Se", 0.2939, 0.3769, 0.9858], ["Se", 0.2927, 0.3751, 0.1135], ["W", 0.7937, 0.0434, 0.0493], ["Se", 0.4593, 0.7101, 0.9857], ["Se", 0.4601, 0.7103, 0.1138], ["W", 0.6277, 0.21, 0.0493], ["Se", 0.2943, 0.8774, 0.9859], ["Se", 0.2937, 0.8785, 0.1137], ["W", 0.7934, 0.5432, 0.0497], ["Se", 0.4613, 0.2111, 0.985], ["Se", 0.4605, 0.2094, 0.112], ["W", 0.9591, 0.876, 0.0485], ["Se", 0.6271, 0.5447, 0.986], ["Se", 0.6269, 0.5438, 0.1137], ["W", 0.9595, 0.3763, 0.0497], ["Se", 0.6273, 0.0429, 0.9855], ["Se", 0.6272, 0.0436, 0.1134], ["O", 0.2905, 0.0562, 0.7279], ["Y", 0.8789, 0.8729, 0.53], ["O", 0.9504, 0.2557, 0.4554], ["Ga", 0.0607, 0.8041, 0.3251], ["O", 0.2606, 0.2233, 0.4541], ["O", 0.8167, 0.8348, 0.7917], ["O", 0.4102, 0.1211, 0.6312], ["O", 0.708, 0.0302, 0.4009], ["O", 0.544, 0.054, 0.329], ["O", 0.2514, 0.4571, 0.611], ["Ga", 0.0356, 0.4903, 0.8012], ["Ga", 0.3647, 0.1416, 0.4625], ["O", 0.7265, 0.9342, 0.5422], ["Y", 0.1857, 0.8188, 0.7217], ["Ga", 0.8782, 0.7759, 0.7382], ["O", 0.8441, 0.4285, 0.4553], ["Y", 0.7377, 0.1053, 0.5821], ["Ga", 0.0192, 0.0159, 0.6421], ["Ga", 0.5166, 0.3844, 0.8236], ["O", 0.4737, 0.3452, 0.3892], ["O", 0.946, 0.5829, 0.579], ["Ga", 0.7779, 0.0438, 0.6952], ["O", 0.0216, 0.3212, 0.8205], ["O", 0.3512, 0.9282, 0.2443], ["Y", 0.0523, 0.476, 0.405], ["O", 0.193, 0.1857, 0.6497], ["Ga", 0.771, 0.4421, 0.597], ["O", 0.6527, 0.8705, 0.7184], ["Ga", 0.9537, 0.0284, 0.3075], ["O", 0.6583, 0.6796, 0.5282], ["Ga", 0.0515, 0.7571, 0.8416], ["O", 0.8827, 0.4075, 0.7606], ["O", 0.9572, 0.5572, 0.8481], ["Ga", 0.0714, 0.2238, 0.7712], ["O", 0.7758, 0.9612, 0.3015], ["O", 0.6476, 0.0701, 0.7899], ["Ga", 0.8317, 0.1844, 0.8147], ["Ga", 0.589, 0.0535, 0.4441], ["O", 0.5021, 0.9617, 0.5812], ["O", 0.4415, 0.7646, 0.8209], ["Ga", 0.3437, 0.1921, 0.6819], ["O", 0.5609, 0.3643, 0.4905], ["Ga", 0.1286, 0.342, 0.3152], ["O", 0.6538, 0.5114, 0.5962], ["O", 0.2295, 0.4942, 0.8745], ["O", 0.5992, 0.2282, 0.2237], ["O", 0.6564, 0.4425, 0.8736], ["Ga", 0.4816, 0.0109, 0.648], ["Ga", 0.6484, 0.4513, 0.7079], ["Ga", 0.3703, 0.405, 0.4304], ["O", 0.0476, 0.4345, 0.6561], ["O", 0.1894, 0.7406, 0.8818], ["O", 0.1028, 0.7658, 0.253], ["Ga", 0.3848, 0.8706, 0.5297], ["Ga", 0.9145, 0.6871, 0.4275], ["O", 0.0113, 0.0927, 0.3751], ["O", 0.7279, 0.6411, 0.6992], ["O", 0.8721, 0.7855, 0.6091], ["O", 0.0134, 0.8744, 0.8746], ["O", 0.7412, 0.5736, 0.4072], ["O", 0.7454, 0.2703, 0.85], ["Ga", 0.4872, 0.2281, 0.5707], ["O", 0.6604, 0.2714, 0.5745], ["Ga", 0.1033, 0.2338, 0.4788], ["O", 0.2468, 0.9017, 0.8084], ["Ga", 0.0759, 0.0027, 0.4188], ["Ga", 0.2264, 0.1626, 0.2836], ["O", 0.6289, 0.5179, 0.297], ["O", 0.2837, 0.6644, 0.4237], ["O", 0.4694, 0.3605, 0.6986], ["O", 0.0702, 0.1894, 0.2729], ["Ga", 0.6668, 0.3953, 0.4326], ["O", 0.0729, 0.6732, 0.4391], ["O", 0.3634, 0.085, 0.5299], ["O", 0.6983, 0.3462, 0.3621], ["O", 0.943, 0.6197, 0.3367], ["O", 0.9302, 0.7279, 0.4966], ["O", 0.0783, 0.0074, 0.5738], ["O", 0.394, 0.8551, 0.6848], ["Ga", 0.354, 0.6382, 0.3628], ["O", 0.6641, 0.4463, 0.7784], ["Ga", 0.3803, 0.9, 0.31], ["O", 0.9987, 0.0403, 0.4733], ["O", 0.0835, 0.9745, 0.2983], ["Ga", 0.0441, 0.6542, 0.5155], ["Ga", 0.6976, 0.67, 0.6309], ["O", 0.1175, 0.1045, 0.8036], ["Ga", 0.5229, 0.2068, 0.3537], ["O", 0.4419, 0.1955, 0.8219], ["Ga", 0.9499, 0.9615, 0.8361], ["O", 0.1272, 0.5375, 0.5193], ["Ga", 0.8943, 0.1519, 0.3968], ["Ga", 0.247, 0.8245, 0.4239], ["Ga", 0.5761, 0.7705, 0.5526], ["O", 0.4118, 0.5028, 0.4912], ["O", 0.9997, 0.7444, 0.7736], ["O", 0.6652, 0.0939, 0.6623], ["O", 0.9002, 0.3201, 0.563], ["O", 0.9803, 0.8378, 0.3859], ["Ga", 0.2943, 0.5734, 0.4857], ["O", 0.1736, 0.8633, 0.6301], ["Ga", 0.4753, 0.4481, 0.3324], ["O", 0.4451, 0.5524, 0.3798], ["O", 0.3828, 0.1505, 0.3073], ["Ga", 0.9322, 0.4693, 0.6949], ["O", 0.5176, 0.1636, 0.4248], ["O", 0.8423, 0.0402, 0.8494], ["Ga", 0.7596, 0.5237, 0.3375], ["O", 0.4764, 0.9974, 0.8817], ["O", 0.4196, 0.9121, 0.4595], ["Ga", 0.0822, 0.42, 0.5786], ["O", 0.3798, 0.6047, 0.7053], ["O", 0.6884, 0.1352, 0.4989], ["O", 0.2925, 0.1495, 0.2178], ["Y", 0.335, 0.5598, 0.7872], ["Ga", 0.7859, 0.4397, 0.8239], ["O", 0.0045, 0.9103, 0.6968], ["Y", 0.6564, 0.887, 0.8031], ["O", 0.7619, 0.4122, 0.668], ["O", 0.9677, 0.296, 0.3516], ["O", 0.2032, 0.8204, 0.5301], ["Ga", 0.4972, 0.7702, 0.6803], ["Ga", 0.2436, 0.2953, 0.5917], ["Ga", 0.2123, 0.9643, 0.5715], ["Ga", 0.9949, 0.7291, 0.6259], ["O", 0.4097, 0.3358, 0.5703], ["Ga", 0.5666, 0.1317, 0.8368], ["O", 0.1905, 0.5207, 0.3326], ["Ga", 0.4289, 0.1121, 0.2409], ["Ga", 0.6399, 0.9582, 0.3357], ["O", 0.8927, 0.1358, 0.7491], ["O", 0.0031, 0.6507, 0.6849], ["O", 0.1783, 0.6179, 0.7673], ["O", 0.1121, 0.2768, 0.5465], ["Ga", 0.2174, 0.4658, 0.6796], ["O", 0.2303, 0.8298, 0.3511], ["Ga", 0.548, 0.4932, 0.5313], ["O", 0.1972, 0.4063, 0.4388], ["O", 0.2004, 0.3653, 0.7371], ["O", 0.2265, 0.9823, 0.4323], ["O", 0.297, 0.3414, 0.3097], ["O", 0.8832, 0.0603, 0.6384], ["O", 0.5754, 0.7327, 0.6234], ["Ga", 0.8413, 0.2997, 0.4963], ["O", 0.4058, 0.7202, 0.5296], ["Ga", 0.3534, 0.8486, 0.8482], ["Ga", 0.2677, 0.0732, 0.7963], ["O", 0.413, 0.4546, 0.8293], ["O", 0.4657, 0.8003, 0.3293], ["H", 0.2001, 0.8355, 0.2425], ["H", 0.6575, 0.1906, 0.2273], ["H", 0.0436, 0.7592, 0.2255], ["H", 0.3146, 0.22, 0.1929], ["H", 0.1476, 0.4065, 0.8695], ["H", 0.6425, 0.387, 0.9036], ["H", 0.164, 0.6512, 0.894], ["H", 0.3013, 0.4721, 0.8803]]}, "definitions": "The barrier for holes is the channel's valence edge less the insulator's, and that for electrons is the insulator's conduction edge less the channel's. By our own rule, the glass's valence edge passes over one filled level for every 20 anions, which in oxides usually puts it 0.2 to 0.7 eV under the highest, and with nitrogen can put it further. Its conduction edge passes over up to as many empty levels that are spread over fewer than ten atoms.", "run_times": ["r²SCAN and HSE06 on the channel in our DFT code, 2 runs (3 to 12 atoms): 24 to 45 s each on 16 vCPUs (AMD EPYC, Intel Xeon).", "melt, quench and vibrations of the glass with PET-MAD, 6 runs (120 atoms): 2,027 to 2,249 s each on 4 vCPUs (AMD EPYC).", "r²SCAN relaxation of the glass in our DFT code, 6 runs (120 atoms): 120 to 262 s each on 16 vCPUs (AMD EPYC).", "levels of the glass in our DFT code, once with HSE06 and twice with dielectric-dependent PBE0, 6 runs (120 atoms): 415 to 576 s each on 16 vCPUs (AMD EPYC, Intel Xeon).", "melt and quench of the film with PET-MAD, 16 runs (157 atoms): 1,183 to 3,235 s each on 4 vCPUs (AMD EPYC, Intel Xeon).", "relaxation of the sheet on the film with PET-MAD and D3, 16 runs (193 atoms): 450 to 908 s each on 4 vCPUs (AMD EPYC).", "r²SCAN+rVV10 relaxation of the stack in our DFT code, 16 runs (193 atoms): 82 to 272 s each on 16 vCPUs (AMD EPYC, Intel Xeon)."]}